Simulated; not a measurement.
{"fragment": "Ir(acac)(CO)", "formula": "IrC6H7O3", "abbreviations": {"acac": "acetylacetonate, C5H7O2"}, "face": "IrSi(011)", "about": "Part of a network of reactions for the thermal atomic layer deposition of IrSi on itself. The slab was cut from the crystal at rev-vdW-DF2's lattice (a = 5.556, b = 3.295, c = 6.265 Å), and is 7.4 Å thick, with its lowest 50% of atoms held and Si outermost. In rev-vdW-DF2 it had the lowest surface energy, by only 1 to 3%, of 38 endings of 9 low-index faces that aren't polar, each in its smallest cell, at chemical potentials midway between those of the film's equilibria with its two neighbouring solids. In rev-vdW-DF2's tests of this slab with Cl, CO and an adatom, a finer k-mesh than the energies' moved an energy of adsorption by up to 0.03 eV (1.6%), and more held layers by 0.07 eV (4.1%), where the percentages are of those energies' mean size.", "method": "Plane-wave PAW DFT. rev-vdW-DF2 made the structures and vibrations, from starts that learned potentials proposed, and r²SCAN+rVV10, optB88-vdW and RPBE are single points on those structures. optB88-vdW is close kin to rev-vdW-DF2, so their agreement shows little, and RPBE has no dispersion, so it binds large fragments too weakly. A star marks what is adsorbed. Each fragment is alone in its cell on a clean face, where a film that grows is crowded and rough. Energies are electronic, with no zero-point energy unless they say so. The slab is Ir48Si48, with its lowest 48 atoms held, in a cell of 1.57 nm² by 25 Å, with a dipole correction. Its k-mesh is 2×2 shifted for structures and 2×2 shifted for energies, which are extrapolated from a Gaussian smearing of 0.2 eV. Each energy had a search for lower electronic states. rev-vdW-DF2's also tested for a magnet, and the other methods have spin only where it found one. Free molecules and solids were relaxed in rev-vdW-DF2 too, in cells and meshes of their own, and each method has one cutoff for them and the slab. Atoms count as bonded within 1.22 times the sum of their covalent radii plus 0.1 Å, and hollows of different stacking aren't told apart. Wavenumbers are with the slab held still, so by the reduced mass the stretch of a bond to one of its atoms is too low, by up to about half where that atom is much the lighter.", "search": "The learned potential PET-MAD relaxed 112 starts, which were made by docking it at random sites. It then tried 96 changes to the lowest. Another learned potential relaxed 144 more starts. DFT relaxed 5 of the proposed structures. Its state came from none of those searches' starts, but from a second search or a saddle's descent.", "known_errors": ["Against 9 binding energies of H, O and small molecules on Ru, Rh and Ir, derived from measurements, the mean absolute error was 0.33 eV (29% of the mean size) in rev-vdW-DF2, 0.49 (43%) in r²SCAN+rVV10, 0.33 (29%) in optB88-vdW and 0.29 (25%) in RPBE. In rev-vdW-DF2, all of them were too strong. RPBE's error is mostly that of NH₃ and two alkanes, which it binds too weakly or not at all. In rev-vdW-DF2, 7 differences between them of over 0.2 eV (0.61 on average) were 25% off, and 100% had the right sign. So rev-vdW-DF2 missed our pass mark (0.2 eV and 25%, with differences under 50% off and 85% right in sign). Trends between faces are barely tested. No measured case had a halogen, a precursor or a large ligand, or was on Mo or a compound.", "In all 26 whole reactions that were checked against tabulated enthalpies (of metal halides, carbonyls and RuO₄), all four methods put the way from the gaseous precursor to the film too far uphill, by a mean 1.6 to 1.9 eV a molecule (47% to 57% of the mean size). Their spread doesn't show this error, and how it's shared among the steps is unknown.", "A random 75 early fragments were searched again, about three times as hard and from another seed. In rev-vdW-DF2 that found a state over 0.1 eV lower (3% of a mean formation energy) in 6 of them, by at most 0.8 eV. The larger ones among them had had about 50 to 65 starts on PET-MAD, where later ones have 112."], "first_starts_that_became_something_else_on_PET-MAD": {"Ir(CO)* + acac*": 5}, "formation_energy_eV": {"reaction": "Ir(solid) + 6 CH4(g) + 3 H2O(g) → Ir(acac)(CO)* + 11.5 H2(g)", "rev-vdW-DF2": 4.74, "r²SCAN+rVV10": 5.12, "optB88-vdW": 4.61, "RPBE": 7.32, "range": "2.71 eV, 50% of their mean size (0.51 eV without RPBE)", "signs": "agree"}, "in_rev-vdW-DF2": {"bonded": "Ir to 3 Ir and 2 Si; C to 1 Ir and 1 Si; O to 1 Si (×2)", "bonds_to_the_slab_Å": {"Ir1–Si(s)": [2.38, 2.68], "Ir1–Ir(s)": [2.72, 2.82, 2.83], "C6–Ir(s)": [2.26], "C6–Si(s)": [2.42], "O7–Si(s)": [1.68], "O15–Si(s)": [1.75]}, "own_bonds_Å": {"C2–C6": 1.53, "C6–O7": 1.44, "Ir1–C8": 2.25, "C6–C8": 1.5, "C8–C10": 1.42, "C10–C11": 1.49, "C10–O15": 1.31, "Ir1–C16": 1.84, "C16–O17": 1.16}, "bader_charge_e": -1.74, "bader_charges_e": {"Ir1": -0.12, "C2": 0.02, "C6": 0.35, "O7": -1.27, "C8": -0.09, "C10": 0.69, "C11": 0.03, "O15": -1.33, "C16": 0.91, "O17": -1.12}, "work_function_eV": {"clean": 4.95, "with_it": 4.58}, "d_band_centre_of_the_bonded_atoms_when_clean_eV": -2.12, "largest_move_of_a_slab_atom_Å": 0.24, "poses_and_their_eV_above_it_on_the_structures_mesh": [["Ir to 3 Ir and 2 Si; C to 1 Ir and 1 Si; O to 1 Si (×2)", 0.0], ["Ir to 2 Ir and 2 Si; O to 1 Si", 0.6], ["Ir to 4 Ir and 2 Si; C to 1 Ir and 1 Si; O to 1 Si; C to 1 Si", 0.66]], "structure_Å": "Ir1 0.00 0.00 1.05; C2 1.99 2.83 1.97; H3 2.36 2.99 2.99; H4 0.89 2.89 1.96; H5 2.41 3.63 1.34; C6 2.49 1.45 1.55; O7 3.92 1.49 1.73; C8 1.76 0.44 2.38; H9 1.29 0.87 3.28; C10 2.21 -0.89 2.64; C11 1.80 -1.60 3.89; H12 1.42 -2.60 3.63; H13 2.69 -1.75 4.51; H14 1.05 -1.05 4.46; O15 3.04 -1.57 1.90; C16 -1.08 -0.67 2.38; O17 -1.74 -1.13 3.22; Si(s) 0.07 0.23 -1.62; Ir(s) 0.79 -2.00 -0.80; Ir(s) 2.24 0.64 -0.54; Ir(s) -1.82 -1.00 -0.72; Si(s) -1.65 1.46 0.15; Si(s) 4.44 1.72 0.14; Si(s) 3.10 -1.54 0.15"}, "run_times": ["a search for a fragment's poses with the learned potential PET-MAD (113 atoms): 1,026 s on 16 vCPUs (AMD EPYC).", "relaxations with a learned potential, and not DFT (113 atoms): 54 s on one shared H100.", "rev-vdW-DF2 relaxation of a slab, 6 runs (96 to 113 atoms): 55 to 479 s each on 16 vCPUs (AMD EPYC, Intel Xeon).", "rev-vdW-DF2 single point on a slab, with a search for lower electronic states, 3 runs (96 to 113 atoms): 29 to 344 s each on 16 vCPUs (AMD EPYC).", "r²SCAN+rVV10 single point on a slab, with a search for lower electronic states, 2 runs (96 to 113 atoms): 116 to 257 s each on 16 vCPUs (AMD EPYC, Intel Xeon).", "optB88-vdW single point on a slab, with a search for lower electronic states, 2 runs (96 to 113 atoms): 31 to 125 s each on 16 vCPUs (AMD EPYC, Intel Xeon).", "RPBE single point on a slab, with a search for lower electronic states, 2 runs (96 to 113 atoms): 21 to 38 s each on 16 vCPUs (AMD EPYC).", "rev-vdW-DF2 force constants of an adsorbate by finite differences in the DFT code, 3 runs (113 atoms): 805 to 1,645 s each on 16 vCPUs (AMD EPYC, Intel Xeon)."]}